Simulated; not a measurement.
{"series": "W(CH2)(CH3)*, on the clean faces of conductors", "what_changes": "the face", "about": "These values are gathered from the members' own records, and the series may have further members that aren't given here. A pair of members is compared in the methods that have both. The methods disagree on it if two put it in opposite orders, each by more than any stated margin, and it's otherwise too close to tell if one is within that margin. Signs are counted likewise. A percentage is null where the mean size is within the margin. Agreement between methods doesn't show that they're right.", "quantities": [{"quantity": "the energy of W(solid) + 2 CH4(g) → W(CH2)(CH3)* + 1.5 H2(g), in eV", "methods_and_checks": ["Plane-wave PAW DFT. rev-vdW-DF2 made the structures and vibrations, from starts that learned potentials proposed, and r²SCAN+rVV10, optB88-vdW and RPBE are single points on those structures. optB88-vdW is close kin to rev-vdW-DF2, so their agreement shows little, and RPBE has no dispersion, so it binds large fragments too weakly. A star marks what is adsorbed. Each fragment is alone in its cell on a clean face, where a film that grows is crowded and rough. Energies are electronic, with no zero-point energy unless they say so. Against 9 binding energies of H, O and small molecules on Ru, Rh and Ir, derived from measurements, the mean absolute error was 0.33 eV (29% of the mean size) in rev-vdW-DF2, 0.49 (43%) in r²SCAN+rVV10, 0.33 (29%) in optB88-vdW and 0.29 (25%) in RPBE. In rev-vdW-DF2, all of them were too strong. RPBE's error is mostly that of NH₃ and two alkanes, which it binds too weakly or not at all. In rev-vdW-DF2, 7 differences between them of over 0.2 eV (0.61 on average) were 25% off, and 100% had the right sign. So rev-vdW-DF2 missed our pass mark (0.2 eV and 25%, with differences under 50% off and 85% right in sign). Trends between faces are barely tested. No measured case had a halogen, a precursor or a large ligand, or was on Mo or a compound. In all 26 whole reactions that were checked against tabulated enthalpies (of metal halides, carbonyls and RuO₄), all four methods put the way from the gaseous precursor to the film too far uphill, by a mean 1.6 to 1.9 eV a molecule (47% to 57% of the mean size). Their spread doesn't show this error, and how it's shared among the steps is unknown."], "members": [{"member": "W(110)", "rev-vdW-DF2": 1.4, "r²SCAN+rVV10": 1.3, "optB88-vdW": 1.47, "RPBE": 2.25}, {"member": "tetragonal WSi₂(112)", "rev-vdW-DF2": 1.4, "r²SCAN+rVV10": 1.32, "optB88-vdW": 1.36, "RPBE": 1.91}], "agreement": {"margin": 0.05, "all methods but RPBE": {"on_each_member's_sign": {"agree": 2, "disagree": 0}, "on_each_pair's_order": {"agree": 0, "disagree": 0, "too_close_to_tell": 1}}, "all methods": {"on_each_member's_sign": {"agree": 2, "disagree": 0}, "on_each_pair's_order": {"agree": 0, "disagree": 0, "too_close_to_tell": 1}}, "r²SCAN+rVV10 against rev-vdW-DF2": {"on_each_member's_sign": {"agree": 2, "disagree": 0}, "on_each_pair's_order": {"agree": 0, "disagree": 0, "too_close_to_tell": 1}, "mean_difference": -0.09, "mean_absolute_difference_as_percent_of_the_mean_size": 6.4, "mean_absolute_difference_in_changes_between_members_as_percent_of_their_mean_size": null}, "optB88-vdW against rev-vdW-DF2": {"on_each_member's_sign": {"agree": 2, "disagree": 0}, "on_each_pair's_order": {"agree": 0, "disagree": 0, "too_close_to_tell": 1}, "mean_difference": 0.015, "mean_absolute_difference_as_percent_of_the_mean_size": 3.9, "mean_absolute_difference_in_changes_between_members_as_percent_of_their_mean_size": null}, "RPBE against rev-vdW-DF2": {"on_each_member's_sign": {"agree": 2, "disagree": 0}, "on_each_pair's_order": {"agree": 0, "disagree": 0, "too_close_to_tell": 1}, "mean_difference": 0.68, "mean_absolute_difference_as_percent_of_the_mean_size": 48.6, "mean_absolute_difference_in_changes_between_members_as_percent_of_their_mean_size": null}}}]}